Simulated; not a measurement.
{"step": "BN* → B* + N*", "face": "tetragonal WSi₂(112)", "about": "Part of a survey of atoms and small clusters of C, B, Si and P, some with N or O, which a precursor or co-reactant might leave in the thermal atomic layer deposition of WSi2 on itself. The slab was cut from the crystal at rev-vdW-DF2's lattice (a = 3.226, c = 7.858 Å), and is 8.4 Å thick, with its lowest 57% of atoms held and Si outermost. In rev-vdW-DF2 it had the lowest surface energy of 19 endings of 9 low-index faces that aren't polar, each in its smallest cell, at chemical potentials midway between those of the film's equilibria with its two neighbouring solids. In rev-vdW-DF2's tests of this slab with Cl, CO and an adatom, a finer k-mesh than the energies' moved an energy of adsorption by up to 0.005 eV (0.3%), a wider cell (where the site was the same) by 0.04 eV (2.4%), and more held layers by 0.09 eV (5.5%), where the percentages are of those energies' mean size. Its outer atoms shift off their symmetric places, in patterns that lie within 0.02 eV a cell of one another. The film is taken to be this form of the crystal, though it may grow in another, or be amorphous.", "method": "Plane-wave PAW DFT in our DFT code. rev-vdW-DF2 made the structures and vibrations, from starts that learned potentials proposed, and r²SCAN+rVV10, optB88-vdW and RPBE are single points on those structures. optB88-vdW is close kin to rev-vdW-DF2, so their agreement shows little, and RPBE has no dispersion, so it binds large fragments too weakly. A star marks what is adsorbed. Each fragment is alone in its cell on a clean face, where a film that grows is crowded and rough. Energies are electronic, with no zero-point energy unless they say so. The slab is W24Si60, with its lowest 48 atoms held, in a cell of 1.24 nm² by 22.5 Å, with a dipole correction. Its k-mesh is 2×2 shifted for structures and 3×3 for energies, which are extrapolated from a Gaussian smearing of 0.2 eV. Each energy had a search for lower electronic states. rev-vdW-DF2's also tested for a magnet, and the other methods have spin only where it found one. Wavenumbers are with the slab held still, so by the reduced mass the stretch of a bond to one of its atoms is too low, by up to about half where that atom is much the lighter. Reactants and products are each at their lowest found, and apart, from runs that aren't among those timed here. Atoms count as bonded within 1.22 times the sum of their covalent radii plus 0.1 Å, and hollows of different stacking aren't told apart.", "search": "The learned potential PET-MAD began 18 scans and 40 guesses with the bonds half made, and refined the lowest, which it also tried at 24 other places. Another learned potential climbed from 32 copies of the lowest tops. DFT tried 3 of the lowest paths, and a lower one may exist. Moves between sites and conformers are taken to be faster than the step. One calculator jumped between all these structures, which is the likely cause of any warning on its trajectory's energy.", "known_errors": ["Against 15 barriers of small molecules on Ru, Rh, Ir and NiAl, derived from measurements (three are those of functionals that match molecular beams, one of them RPBE), the mean absolute error was 0.41 eV (46% of the mean size) in rev-vdW-DF2, 0.50 (55%) in r²SCAN+rVV10, 0.35 (39%) in optB88-vdW and 0.16 (18%) in RPBE. On average rev-vdW-DF2 put the 7 from the gas 0.56 eV (77%) too low, the 5 splittings on the surface 0.29 eV (31%) too low and the 3 recombinations 0.28 eV (22%) too high. In rev-vdW-DF2, 29 differences between them of over 0.2 eV (0.87 on average) were 58% off, and 86% had the right sign. So rev-vdW-DF2 missed our pass mark (0.2 eV and 25%, with differences under 50% off and 85% right in sign). RPBE met it. Trends between faces are barely tested. No measured case had a halogen, a precursor or a large ligand, or was on Mo or a silicide.", "No measured case had B, Si, P, a bare cluster or a C–C scission, and the error in an energy of formation grows with each atom.", "A random 162 steps were searched again on PET-MAD alone, about three times as hard and from another seed. In rev-vdW-DF2 its top was over 0.1 eV lower (about 14% of a typical barrier) in 24, and that much higher in 11. Only 10 of the lower ones were converged saddles that lead to the products, and those were at most 0.5 eV lower.", "As a test of the program alone, VASP made r²SCAN+rVV10 single points on the same structures for 1099 steps of smaller fragments without spin. Its barriers differed from our DFT code's by a mean 0.004 eV (0.6% of their mean size), and by at most 0.03."], "outcome": "The top is a saddle that was converged on DFT's forces, with a negative curvature along its mode. DFT relaxations from its two sides gave the structures before and after it. Those could stop at 0.05 eV/Å, so either may be a shelf and no true minimum.", "top_above_the_reactants_eV": {"rev-vdW-DF2": 1.33, "r²SCAN+rVV10": 1.6, "optB88-vdW": 1.33, "RPBE": 1.35, "range": "0.27 eV, 19% of their mean size (0.27 eV without RPBE)"}, "reaction_energy_eV": {"rev-vdW-DF2": -0.04, "r²SCAN+rVV10": 0.12, "optB88-vdW": -0.02, "RPBE": 0.02, "range": "0.16 eV, of values near zero (0.16 eV without RPBE)", "signs": "differ"}, "rates": {"about": "By transition-state theory, at kT/h over the highest in free energy of the top and the two sides, with no tunnelling, diffusion or count of equivalent paths. Where two fragments meet, a constant is per site, and is to be multiplied by both coverages. The adsorbate's atoms vibrate harmonically on a rigid slab, with imaginary modes and those under 50 cm⁻¹ raised to that, which understates the entropy of what is loosely bound.", "°C": [200, 300, 400], "forward": {"rev-vdW-DF2_zero_point_change_to_the_top_eV": -0.05, "rev-vdW-DF2_prefactor_over_the_top_at_300_°C_per_s": "5.0e+12", "log10_rate_constant_per_s": {"rev-vdW-DF2": [-1.0, 1.4, 3.1], "r²SCAN+rVV10": [-3.9, -1.0, 1.1], "optB88-vdW": [-1.0, 1.5, 3.2], "RPBE": [-1.2, 1.3, 3.0], "range": [2.9, 2.5, 2.1], "range_without_RPBE": [2.9, 2.5, 2.1]}}, "backward": {"rev-vdW-DF2_zero_point_change_to_the_top_eV": -0.04, "rev-vdW-DF2_prefactor_over_the_top_at_300_°C_per_s": "9.5e+12", "log10_rate_constant_per_s": {"rev-vdW-DF2": [-1.2, 1.3, 3.1], "r²SCAN+rVV10": [-2.4, 0.3, 2.3], "optB88-vdW": [-0.9, 1.5, 3.3], "RPBE": [-0.7, 1.7, 3.4], "range": [1.7, 1.4, 1.1], "range_without_RPBE": [1.5, 1.2, 1.0]}}}, "in_rev-vdW-DF2": {"apart": {"BN*": "B to 2 Si and 1 W; N to 1 Si and 1 W", "B*": "B to 4 Si and 3 W", "N*": "N to 2 Si and 1 W"}, "along_the_path": {"before": {"eV_against_the_top_on_the_structures_mesh": -1.08, "parting_B1–N2_Å": 1.42, "bonded": "B to 1 Si and 1 W; N to 2 Si and 1 W"}, "top": {"eV_against_the_top_on_the_structures_mesh": 0.0, "parting_B1–N2_Å": 2.1, "bonded": "B to 3 Si and 1 W; N to 2 Si and 1 W"}, "after": {"eV_against_the_top_on_the_structures_mesh": -1.27, "parting_B1–N2_Å": 3.61, "bonded": "B to 4 Si and 3 W; N to 2 Si and 1 W"}}, "at_the_top": {"bonds_to_the_slab_Å": {"B1–Si(s)": [2.01, 2.11, 2.46], "B1–W(s)": [2.17], "N2–Si(s)": [1.77, 1.86], "N2–W(s)": [2.18]}, "bader_charge_e": -2.69, "bader_charges_e": {"B1": -0.85, "N2": -1.85}, "work_function_eV": {"clean": 4.63, "with_it": 4.7}, "d_band_centre_of_the_bonded_atoms_when_clean_eV": -0.31, "largest_move_of_a_slab_atom_Å": 0.87, "wavenumbers_cm-1": "331i 350 450 476 592 626", "structure_Å": "B1 0.00 0.00 0.00; N2 1.52 1.39 0.44; Si(s) -0.74 0.93 -1.74; W(s) 1.74 0.08 -1.29; Si(s) -2.28 -0.79 -0.49; Si(s) -0.18 -1.88 0.68; Si(s) 0.79 2.74 -0.45; Si(s) 3.35 1.55 0.13"}}, "doubts": ["Some of these results are doubtful; see the notes after them."], "notes_on_the_results": {"doubts": ["BN* moves an atom of the slab by 1.45 Å, so it doesn't simply lie on the face as that was cut.", "B* has an atom of B sunk below the slab's outer ones, and lies 0.58 eV in rev-vdW-DF2 under its lowest pose without that. Sites under a face weren't sought, so another face's or fragment's may have been missed.", "The top moves an atom of the slab by 0.87 Å, so it doesn't simply lie on the face as that was cut."]}, "run_times": ["a search for a fragment's poses with the learned potential PET-MAD (86 atoms): 151 s on 16 vCPUs (AMD EPYC).", "a search for a step's saddles with the learned potential PET-MAD (86 atoms): 362 s on 16 vCPUs (Intel Xeon).", "rev-vdW-DF2 search for a saddle and its ends in our DFT code, with the learned potential PET-MAD choosing the steps, 2 runs (86 atoms): 557 to 753 s each on 16 vCPUs (AMD EPYC, Intel Xeon).", "rev-vdW-DF2 relaxation of a slab in our DFT code (84 atoms): 26 s on 16 vCPUs (AMD EPYC).", "rev-vdW-DF2 single point on a slab in our DFT code, with a search for lower electronic states, 3 runs (84 to 86 atoms): 18 to 420 s each on 16 vCPUs (AMD EPYC, Intel Xeon).", "r²SCAN+rVV10 single point on a slab in our DFT code, with a search for lower electronic states, 2 runs (84 to 86 atoms): 68 to 103 s each on 16 vCPUs (AMD EPYC).", "optB88-vdW single point on a slab in our DFT code, with a search for lower electronic states, 2 runs (84 to 86 atoms): 23 to 34 s each on 16 vCPUs (AMD EPYC).", "RPBE single point on a slab in our DFT code, with a search for lower electronic states, 2 runs (84 to 86 atoms): 18 to 82 s each on 16 vCPUs (AMD EPYC, Intel Xeon).", "searches for saddles and their ends with a learned potential, and not DFT (86 atoms): 19 s on one shared H100.", "rev-vdW-DF2 force constants of an adsorbate by finite differences in our DFT code (86 atoms): 148 s on 16 vCPUs (AMD EPYC)."]}